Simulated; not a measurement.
{"formula": "KCa2CeBr8", "space_group": "P2/m", "property": "band gap", "method": {"name": "HSE06, without phonons or spin–orbit coupling", "program": "dft", "known_error": "We have no test on such magnets, and in our tests on 44 magnetic insulators of 3d metals HSE06 missed the measured gap by 0.7 eV on average."}, "notes": ["Coordinates of k are in the reciprocal axes of the conventional cell.", "The remaining notes are on the crystal's structure and ground state.", "r²SCAN+U can choose the wrong magnetic order, or give one to a crystal that really has none."], "caution": "The crystal's structure or ground state is in some doubt; see the notes after the results.", "structure": {"cell": {"a": 6.751, "b": 8.978, "c": 7.097, "beta": 90.2}, "sites": [["K", "1a", 0, 0, 0], ["Ca", "2l", 0.5, 0.2434, 0.5], ["Ce", "1b", 0, 0.5, 0], ["Br", "2m", 0.2708, 0, 0.6392], ["Br", "2n", 0.264, 0.5, 0.6607], ["Br", "4o", 0.2509, 0.273, 0.1663]], "relaxed_in": "r²SCAN+U (U = 1 eV on Ce)", "starting_structure": "a calculated one from the Alexandria database"}, "values": {"band_gap_eV": 4.83, "gap_type": "direct", "valence_top_at": "zone-boundary point k = (0, 0.5, 0.5)", "conduction_bottom_at": "zone-boundary point k = (0, 0.5, 0.5)", "least_direct_gap_eV": 4.83, "sizes_of_the_largest_moments_within_atomic_spheres_μB": {"Ce": 0.99}}, "ground_state": {"method": "r²SCAN+U", "program": "dft", "energy_above_hull_meV_per_atom": 47, "band_gap_eV": 2.12, "magnetic_order": "ferromagnetic", "kind_of_order_is_decided_in_this_method": false}, "notes_on_the_results": {"notes": ["Both edges belong to the majority spin.", "The valence bands are as high at the zone-boundary point k = (0.5, 0, 0), to within 0.01 eV.", "HSE06 was started in more than one way, since it can stay in whichever state of an open shell it begins with.", "The run that is given began from a filling of the orbitals that a search in PBEsol+U had found, with a U on the d or f orbitals in its semilocal first stage alone.", "It ends 13 meV per atom below the state that HSE06 reaches from r²SCAN+U's moments alone, on the same structure.", "The remaining notes are on the crystal's structure and ground state.", "The magnetic order is undecided, since the lowest states are too close to rank with confidence."]}, "run_times": {"this_property": ["HSE06 single point with band energies (12 atoms, 3×3×3 k-mesh, bands at 8 k-points, spin-polarised): 9.8 min on 16 vCPUs (Intel Xeon).", "HSE06 single point with band energies (12 atoms, 3×3×3 k-mesh, bands at 8 k-points, spin-polarised): 3.5 min on 32 vCPUs (Intel Xeon).", "PBEsol+U single point (12 atoms, 8 k-points, spin-polarised): 36 s on 4 vCPUs (Intel Xeon).", "PBEsol+U single point (12 atoms, 8 k-points, spin-polarised): 9 s on 16 vCPUs (Intel Xeon).", "PBEsol+U search for the lowest filling of the orbitals (12 atoms, 8 k-points, spin-polarised, light settings): 80 s on 4 vCPUs (Intel Xeon).", "Together these used 4.6 vCPU-hours."]}}